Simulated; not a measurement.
{"formula": "Mg2VN3", "space_group": "Cmc2_1", "property": "refractive index and optical absorption", "method": {"name": "r²SCAN by independent particles, moved to HSE06's gap, without excitons, local fields, phonons or spin–orbit coupling", "program": "dft", "known_error": "In our tests on 54 crystals with direct gaps over 1.2 eV, it missed the refractive index measured below the gap by 3% on average, while Abbe numbers were about a quarter too high, and absorption near the edge was often only half the measured."}, "notes": ["The onsets share the error of HSE06's gap. In our tests on 150 semiconductors to which it gave 1 to 4 eV, HSE06 missed the measured gap by 0.3 eV on average, and was up to about 1 eV too narrow in ionic ones.", "Coordinates of k are in the reciprocal axes of the conventional cell.", "The remaining notes are on the crystal's structure and ground state.", "The gap in r²SCAN is typically 20 to 30% too narrow, by our tests."], "structure": {"cell": {"a": 9.849, "b": 5.788, "c": 5.05}, "sites": [["Mg", "8b", 0.1648, 0.1661, 0], ["V", "4a", 0, 0.3361, 0.4943], ["N", "4a", 0, 0.3641, 0.1296], ["N", "8b", 0.1484, 0.1839, 0.5824]], "relaxed_in": "r²SCAN", "starting_structure": "a calculated one from the Materials Project"}, "values": {"refractive_index_at_long_wavelengths": 2.39, "electronic_permittivity": 5.7, "refractive_index_at_589_nm": 2.52, "refractive_index_at_589_nm_by_polarisation": {"along a": 2.6, "along b": 2.47, "along c": 2.49}, "birefringence_at_long_wavelengths": 0.119, "birefringence_at_589_nm": 0.134, "abbe_number": 13, "onset_of_direct_absorption_at_1_per_μm_eV": 3.44, "onset_above_band_gap_eV": 0.38, "onset_of_direct_absorption_at_10_per_μm_eV": 3.75, "direct_absorption_at_589_nm_per_μm": 0, "efficiency_of_an_ideal_solar_cell_0.5_μm_thick_by_direct_absorption_percent": 1.2}, "ground_state": {"method": "r²SCAN", "program": "dft", "energy_above_hull_meV_per_atom": 0, "magnetic_order": "none"}, "notes_on_the_results": {"notes": ["Every transition is moved up by 0.90 eV, which makes the least direct gap 3.42 eV, as in HSE06. The band gap in HSE06 is 3.06 eV, and without phonons nothing is absorbed between the two.", "The transition across r²SCAN's least direct gap, at a point near k = (1, 0.07, 0), is weak: its Kane energy 2|p|²/m is 0.30 eV, as a mean over polarisations (0.90 along a, 0.00 along b and 0.00 along c). The first transition at that point whose mean Kane energy is 1 eV or more lies 1.63 eV higher.", "Some polarisation reaches 1 per μm at 3.42 eV, and at 3.71 eV all of them do, a spread of 0.28 eV. By axis, it is first reached at 3.42 eV along a, 3.68 eV along b and 3.71 eV along c.", "Up to 10 eV, the mean ε₂, smoothed, has peaks of 7.8 at 4.4 eV, 8.1 at 6.4 eV and 8.3 at 7.4 eV.", "Sunlight (AM1.5G) offers 1.6 mA/cm² above the band gap of 3.06 eV, of which a film 500 nm thick on a mirror, with no reflection at its front, absorbs 0.5 by direct transitions. With only the radiative loss of a perfect absorber with that gap, a film's efficiency would be 1.2%. With so indirect a gap a real film also absorbs with a phonon's help, as silicon does, and could be far more efficient."]}, "run_times": {"this_property": ["HSE06 single point with band energies (12 atoms, 64 k-points, bands at 4 k-points): 17 s on 16 vCPUs (AMD EPYC).", "r²SCAN single point with independent-particle optics, 2 runs (12 atoms, 120 k-points): 10 s (1 k-point for the optics, 29 empty bands) and 89 s (44 empty bands) on 4 vCPUs (AMD EPYC).", "Together these used 11 vCPU-minutes."]}}